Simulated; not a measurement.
{"formula": "TaOsSb", "space_group": "F-43m", "property": "Bader charges", "method": {"name": "r²SCAN, with Bader's analysis of the density", "program": "our DFT code", "known_error": "In our tests on over 100 crystals, our DFT code's and VASP's mean charges of an element differed by 0.01 e in the median, and by about 0.3 e at most, in perchlorates, where our DFT code's match a calculation with all the electrons."}, "notes": ["A Bader charge is not an oxidation state: in a salt it's usually smaller, and in an alloy it also counts how the atoms share the space.", "Our own script averages the atoms' charges, and gives any maximum of the density on a bond between two like atoms of a non-metal or metalloid to those atoms.", "The values leave out spin–orbit coupling."], "caution": "The crystal's structure or ground state is in some doubt; see the notes after the results.", "structure": {"cell": {"a": 6.193}, "sites": [["Ta", "4a", 0, 0, 0], ["Os", "4c", 0.25, 0.25, 0.25], ["Sb", "4b", 0.5, 0.5, 0.5]], "relaxed_in": "r²SCAN", "starting_structure": "a calculated one from the Alexandria database"}, "values": {"mean_charges_e": {"Ta": 1.4, "Os": -1.5, "Sb": 0.1}, "mean_basin_volumes_Å3": {"Ta": 15.3, "Os": 22.7, "Sb": 21.3}}, "ground_state": {"method": "r²SCAN", "program": "our DFT code", "energy_above_hull_meV_per_atom": 0, "magnetic_order": "none"}, "notes_on_the_results": {"notes": ["The remaining notes are on the crystal's structure and ground state.", "Without spin–orbit coupling, a narrow gap in r²SCAN of a compound of Sb, Te, Hg or Tl can be too wide as well as too narrow."]}, "run_times": {"this_property": ["Our DFT code, r²SCAN single point with Bader charges (3 atoms, 9×9×9 k-mesh): 15 s on 4 vCPUs (Intel Xeon)."]}}